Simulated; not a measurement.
{"formula": "Sr3RhAu", "space_group": "P2_1/c", "property": "relaxed structure and formation energy", "method": {"name": "r²SCAN", "program": "dft", "known_error": "On alloys and other crystals with few anions or none in our tests, it missed measured formation enthalpies by 0.05 eV per atom and volumes by 1.5% on average. Its competing phases and elements may have used any of our builds. Put on one zero, their energies agreed within 0.13 meV per atom in nine of ten, but about one magnetic run in fifty ended in another state."}, "notes": ["A learned potential took the relaxation's first steps, and DFT finished it. No distortion of lower symmetry was looked for, except any that an order of spins or orbitals brings, so the crystal may be unstable against one.", "The values with spin–orbit coupling rest on a further run, with no atom moved. All the others leave it out.", "The hull is built from a list of measured and predicted phases of these elements, in the same method. Most of those were relaxed by a learned potential and then loosely by DFT, which in a few left the potential's cell as it was.", "In our tests the cohesive energies of 22 transition metals missed by 0.4 eV per atom on average, and a compound carries its elements' errors in proportion.", "The states at the Fermi level are averaged over about 0.1 eV.", "A label such as Sr1 counts that element's sites, in the structure's order.", "The formation energy is relative to fcc Sr (ferromagnetic in r²SCAN, unlike the real metal; the moments lower that metal by about 8 meV per Sr atom), fcc Rh and fcc Au.", "Our list of phases has no other structure of this formula, so none was compared."], "structure": {"cell": {"a": 9.345, "b": 7.885, "c": 8.84, "beta": 103.88}, "sites": [["Sr", "4e", 0.0478, 0.018, 0.2098], ["Sr", "4e", 0.2739, 0.6464, 0.0899], ["Sr", "4e", 0.3482, 0.1965, 0.9703], ["Rh", "4e", 0.0625, 0.1558, 0.5279], ["Au", "4e", 0.4152, 0.5417, 0.7895]], "relaxed_in": "r²SCAN", "before_relaxation": {"source": "a calculated one from the Alexandria database", "space_group": "P2_1/c", "cell": {"a": 9.381, "b": 7.951, "c": 8.844, "beta": 103.66}, "sites": [["Sr", "4e", 0.047, 0.0151, 0.2097], ["Sr", "4e", 0.2722, 0.6461, 0.0883], ["Sr", "4e", 0.3473, 0.1945, 0.9664], ["Rh", "4e", 0.0653, 0.1599, 0.529], ["Au", "4e", 0.4165, 0.5431, 0.7893]]}}, "values": {"formation_energy_eV_per_atom": -0.434, "energy_above_hull_meV_per_atom": 22, "cohesive_energy_eV_per_atom": 3.28, "band_gap_eV": 0.0, "states_at_fermi_level_per_eV_per_atom": 0.4, "unenhanced_sommerfeld_coefficient_mJ_per_K2_per_mol_of_atoms": 0.95, "density_g_per_cm3": 5.91, "volume_Å3_per_atom": 31.62, "magnetic_order": "none", "formation_energy_with_spin_orbit_eV_per_atom": -0.43, "band_gap_with_spin_orbit_eV": 0.0, "states_at_fermi_level_with_spin_orbit_per_eV_per_atom": 0.42, "dimensions_of_bonding": 3, "is_polar": false, "nearest_neighbours_Å": {"Rh–Rh": 2.71, "Sr–Rh": 2.99, "Sr–Au": 3.13}, "neighbours": {"Sr1": "4 Rh (3 at 2.99 to 3.08 and 1 at 3.55 Å), 1 Au at 3.37 Å and 9 Sr at 3.61 to 4.15 Å", "Sr2": "2 Rh at 3.06 and 3.07 Å, 3 Au (1 at 3.13, 1 at 3.21 and 1 at 3.34 Å) and 5 Sr at 3.75 to 3.97 Å", "Sr3": "1 Rh at 3.07 Å, 4 Au at 3.29 to 3.75 Å and 3 Sr (1 at 3.81, 1 at 3.89 and 1 at 3.90 Å)", "Rh": "1 Rh at 2.71 Å and 7 Sr (6 at 2.99 to 3.08 and 1 at 3.55 Å)", "Au": "8 Sr at 3.13 to 3.75 Å and 1 Au at 3.74 Å"}, "lowest_mixture_of_other_formulas": [{"formula": "Sr3Au2", "space_group": "R-3", "share_of_atoms": 0.5, "formation_energy_eV_per_atom": -0.693, "structure_is_from": "the Materials Project"}, {"formula": "Sr5Rh2", "space_group": "C2/c", "share_of_atoms": 0.35, "formation_energy_eV_per_atom": -0.195, "structure_is_from": "Alexandria"}, {"formula": "SrRh2", "space_group": "Fd-3m", "share_of_atoms": 0.15, "formation_energy_eV_per_atom": -0.278, "structure_is_from": "the Materials Project"}], "energy_above_that_mixture_meV_per_atom": 22}, "notes_on_the_results": {"notes": ["No lower state came from starting with parallel or opposed spins."]}, "run_times": {"relaxation_and_ground_state": ["The learned potential PET-MAD, first guess at the structure, which DFT may not use (20 atoms): 21 s on 4 vCPUs (AMD EPYC).", "r²SCAN single point (20 atoms, 18 k-points, spin-polarised): 2.1 min on 4 vCPUs (Intel Xeon).", "r²SCAN single point, 11 runs: from 23 s (20 atoms, 60 k-points, light settings) to 2.6 min (40 atoms, 32 k-points, spin-polarised, light settings) on 16 vCPUs (Intel Xeon), summing to 11 min.", "r²SCAN relaxation (20 atoms, 60 k-points, 5 steps): 46 s on 16 vCPUs (Intel Xeon).", "r²SCAN single point with band energies (20 atoms, 80 k-points, bands at 136 k-points): 94 s on 16 vCPUs (Intel Xeon).", "r²SCAN single point with density of states (20 atoms, 36 k-points, 288-point k-mesh for the density of states): 46 s on 16 vCPUs (Intel Xeon).", "r²SCAN+SOC single point with density of states (20 atoms, 36 k-points, 288-point k-mesh for the density of states): 28 min on 16 vCPUs (Intel Xeon).", "Together these used 11 vCPU-hours."]}}